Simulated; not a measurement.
{"formula": "GaTaVO6", "space_group": "P4_2nm", "property": "Bader charges", "method": {"name": "r²SCAN+U (U = 1 eV on V), with Bader's analysis of the density", "program": "our DFT code", "known_error": "In our tests on over 100 crystals, our DFT code's and VASP's mean charges of an element differed by 0.01 e in the median, and by about 0.3 e at most, in perchlorates, where our DFT code's match a calculation with all the electrons."}, "notes": ["A Bader charge is not an oxidation state: in a salt it's usually smaller, and in an alloy it also counts how the atoms share the space.", "Our own script averages the atoms' charges, and gives any maximum of the density on a bond between two like atoms of a non-metal or metalloid to those atoms.", "The values leave out spin–orbit coupling.", "The remaining notes are on the crystal's structure and ground state.", "r²SCAN+U can choose the wrong magnetic order, or give one to a crystal that really has none.", "A U can give moments to a compound with one d electron that really has none, as it does the metal SrVO₃, and VO₂, whose ions really pair."], "values": {"mean_charges_e": {"Ga": 2.05, "Ta": 3.06, "V": 2.26, "O": -1.23}, "mean_basin_volumes_Å3": {"Ga": 6.9, "Ta": 8.9, "V": 6.9, "O": 11.9}}, "structure": {"cell": {"a": 4.572, "c": 9.018}, "sites": [["Ga", "2a", 0, 0, 0], ["Ta", "2a", 0, 0, 0.3376], ["V", "2a", 0, 0, 0.6691], ["O", "4c", 0.1942, 0.1942, 0.8315], ["O", "4c", 0.1977, 0.1977, 0.5008], ["O", "4c", 0.2057, 0.2057, 0.1681]], "relaxed_in": "r²SCAN+U (U = 1 eV on V)", "starting_structure": "a calculated one from the Alexandria database"}, "ground_state": {"method": "r²SCAN+U", "program": "our DFT code", "energy_above_hull_meV_per_atom": 23, "magnetic_order": "antiferromagnetic"}, "run_times": {"this_property": ["Our DFT code, r²SCAN+U single point with Bader charges (18 atoms, 192 k-points, spin-polarised): 32 s on 16 vCPUs (AMD EPYC)."]}}